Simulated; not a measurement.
{"formula": "Rb3SnBiSb2", "space_group": "Cm", "property": "Bader charges", "method": {"name": "r²SCAN+rVV10, with Bader's analysis of the density", "program": "our DFT code", "known_error": "In our tests on over 100 crystals, our DFT code's and VASP's mean charges of an element differed by 0.01 e in the median, and by about 0.3 e at most, in perchlorates, where our DFT code's match a calculation with all the electrons."}, "notes": ["Sites are numbered by element in the order of the structure's list, and are given only where an element's atoms differ by 0.05 e or more.", "A Bader charge is not an oxidation state: in a salt it's usually smaller, and in an alloy it also counts how the atoms share the space.", "Our own script averages the atoms' charges, and gives any maximum of the density on a bond between two like atoms of a non-metal or metalloid to those atoms.", "Electrons between the atoms, as in an electride, count as an atom's unless the density has a maximum there.", "The values leave out spin–orbit coupling."], "caution": "The crystal's structure or ground state is in some doubt; see the notes after the results.", "structure": {"cell": {"a": 18.241, "b": 4.398, "c": 7.243, "beta": 96.77}, "sites": [["Rb", "2a", 0, 0, 0], ["Rb", "2a", 0.2922, 0, 0.7532], ["Rb", "2a", 0.5873, 0, 0.4923], ["Sn", "2a", 0.3784, 0, 0.2373], ["Bi", "2a", 0.9163, 0, 0.5025], ["Sb", "2a", 0.219, 0, 0.2491], ["Sb", "2a", 0.6662, 0, 0.0089]], "relaxed_in": "r²SCAN+rVV10", "starting_structure": "a calculated one, made by putting other elements into a structure from the Materials Project or the Crystallography Open Database and relaxing it with the learned potential PET-OMat"}, "values": {"mean_charges_e": {"Rb": 0.72, "Sn": -0.11, "Bi": -0.94, "Sb": -0.56}, "charges_of_unlike_sites_e": {"Sb1": -0.37, "Sb2": -0.74}, "mean_basin_volumes_Å3": {"Rb": 32.6, "Sn": 39.6, "Bi": 56.2, "Sb": 47.5}}, "ground_state": {"method": "r²SCAN+rVV10", "program": "our DFT code", "energy_above_hull_meV_per_atom": 28, "magnetic_order": "none"}, "notes_on_the_results": {"notes": ["The remaining notes are on the crystal's structure and ground state.", "The ground state's bands, in r²SCAN+rVV10, touch or overlap only slightly, and that functional can close a real gap."]}, "run_times": {"this_property": ["Our DFT code, r²SCAN+rVV10 single point with Bader charges (7 atoms, 360 k-points): 29 s on 16 vCPUs (Intel Xeon)."]}}